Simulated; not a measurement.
{"formula": "K4Ru(NO2)6", "space_group": "R-3", "property": "band gap", "method": {"name": "HSE06, without phonons or spin–orbit coupling, but for the values that name the coupling", "program": "dft"}, "notes": ["If this gap lies between the filled and the empty d levels of Ru, excitations within that shell can absorb light far below it.", "Coordinates of k are in the reciprocal axes of the conventional cell."], "values": {"band_gap_eV": 4.05, "gap_type": "direct", "valence_top_at": "zone-boundary point k = (0, 0.5, 1)", "conduction_bottom_at": "zone-boundary point k = (0, 0.5, 1)", "least_direct_gap_eV": 4.05, "band_gap_with_spin_orbit_eV": 3.98}, "structure": {"cell": {"a": 7.41, "c": 22.289}, "sites": [["K", "6c", 0, 0, 0.1908], ["K", "6c", 0, 0, 0.38], ["Ru", "3a", 0, 0, 0], ["N", "18f", 0.0764, 0.5436, 0.6123], ["O", "18f", 0.0272, 0.7623, 0.7139], ["O", "18f", 0.0218, 0.7501, 0.9028]], "relaxed_in": "r²SCAN", "starting_structure": "a measured one from the Crystallography Open Database"}, "ground_state": {"method": "r²SCAN", "program": "dft", "energy_above_hull_meV_per_atom": 97, "band_gap_eV": 2.77, "magnetic_order": "none"}, "notes_on_the_results": {"notes": ["The valence bands are as high at the zone-boundary point k = (0, 0, 1.5), to within 0.01 eV.", "The gap with spin–orbit coupling is HSE06's, less the 0.07 eV that the coupling takes from the gap in r²SCAN on this structure."], "on_the_method": {"known_error": "In our tests on 13 compounds of Ru, Rh or Os without moments, to which it gave under 2.3 eV, HSE06's gap was always wider than the measured one, by 0.35 eV on average."}}, "run_times": {"this_property": ["HSE06 single point with band energies (23 atoms, 25 k-points, bands at 3 k-points): 29 s on 16 vCPUs (AMD EPYC).", "r²SCAN+SOC single point with band energies (23 atoms, 25 k-points, with a search for the band edges over many further k-points): 13 s on 16 vCPUs (AMD EPYC).", "Together these used 11 vCPU-minutes.", "Of these, the runs added for a study of the band edges with spin–orbit coupling (methods run: r²SCAN+SOC) used 3.5 vCPU-minutes.", "A calculation may also rest on runs that weren't added for it."]}}